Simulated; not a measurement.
{"formula": "HgZnSe2", "space_group": "R3m", "property": "relaxed structure and formation energy", "method": {"name": "r²SCAN+rVV10", "program": "dft", "known_error": "On compounds with a large volume per atom in our tests, it missed measured formation enthalpies by 0.06 eV per atom and volumes by 1.7% on average. Its competing phases and elements may have used one too. Put on one zero, their energies agreed within 0.13 meV per atom in nine of ten, but about one magnetic run in fifty ended in another state."}, "notes": ["A learned potential took the relaxation's first steps, and DFT finished it. No distortion of lower symmetry was looked for, except any that an order of spins or orbitals brings, so the crystal may be unstable against one.", "The values with spin–orbit coupling rest on a further run, with no atom moved. All the others leave it out.", "The hull is built from a list of measured and predicted phases of these elements, in the same method. Most of those were relaxed by a learned potential and then loosely by DFT, which in a few left the potential's cell as it was.", "A label such as Se1 counts that element's sites, in the structure's order.", "The formation energy is relative to solid Hg, hcp Zn and trigonal Se.", "The relaxed crystal is itself among the listed phases, one from the Materials Project.", "Its two gaps alone don't show whether spin–orbit coupling has inverted the bands.", "With spin–orbit coupling a gap in r²SCAN+rVV10 is usually too narrow, unless the bands are inverted, so it needn't be nearer the real one than the gap without."], "caution": "Some of these results are doubtful; see the notes after them.", "values": {"formation_energy_eV_per_atom": -0.498, "energy_above_hull_meV_per_atom": 43, "cohesive_energy_eV_per_atom": 2.46, "band_gap_eV": 0.23, "gap_is_direct": true, "least_direct_gap_eV": 0.23, "density_g_per_cm3": 6.89, "volume_Å3_per_atom": 25.54, "magnetic_order": "none", "formation_energy_with_spin_orbit_eV_per_atom": -0.506, "band_gap_with_spin_orbit_eV": 0.12, "least_direct_gap_with_spin_orbit_eV": 0.12, "dimensions_of_bonding": 3, "is_polar": true, "nearest_neighbours_Å": {"Zn–Se": 2.43, "Hg–Se": 2.62}, "neighbours": {"Hg": "4 Se (1 at 2.62 and 3 at 2.63 Å) [HgSe₄ tetrahedron, angles 104 to 115°]", "Zn": "4 Se (1 at 2.43 and 3 at 2.50 Å) [ZnSe₄ tetrahedron]", "Se1": "3 Zn at 2.50 Å and 1 Hg at 2.62 Å", "Se2": "1 Zn at 2.43 Å and 3 Hg at 2.63 Å"}, "lowest_mixture_of_other_formulas": [{"formula": "HgSe", "space_group": "P3_221", "share_of_atoms": 0.5, "formation_energy_eV_per_atom": -0.254, "structure_is_from": "the Materials Project"}, {"formula": "ZnSe", "space_group": "F-43m", "share_of_atoms": 0.5, "formation_energy_eV_per_atom": -0.828, "structure_is_from": "the Materials Project"}], "energy_above_that_mixture_meV_per_atom": 43}, "structure": {"cell": {"a": 4.145, "c": 20.594}, "sites": [["Hg", "3a", 0, 0, 0], ["Zn", "3a", 0, 0, 0.4956], ["Se", "3a", 0, 0, 0.1275], ["Se", "3a", 0, 0, 0.6136]], "relaxed_in": "r²SCAN+rVV10", "before_relaxation": {"source": "a calculated one from the Materials Project", "space_group": "R3m", "cell": {"a": 4.254, "c": 20.894}, "sites": [["Hg", "3a", 0, 0, 0], ["Zn", "3a", 0, 0, 0.4973], ["Se", "3a", 0, 0, 0.129], ["Se", "3a", 0, 0, 0.6161]]}}, "notes_on_the_results": {"notes": ["With a gap as narrow as this crystal's, r²SCAN+rVV10 can put the wrong valley lowest, as it does in Ge.", "Through its 4 Se, Hg shares corners with 6 Hg (Hg–Se–Hg 104°) and 6 Zn. Through its 4 Se, Zn shares corners with 6 Hg and 6 Zn (Zn–Se–Zn 112°).", "Another structure of this formula, one from Alexandria in space group I-42d, lies 26 meV per atom below the crystal. That structure has a formation energy of −0.524 eV per atom and 25.4 Å³ per atom, and is listed with 8 atoms in its primitive cell. On its own mesh of k-points, that structure's gap is 0.4 eV in r²SCAN+rVV10 (a full calculation, which looks between those k-points, may find it up to 1 eV narrower, or closed).", "The HgSe in the mixture lies 24 meV per atom below its usual form, which is in space group F-43m (COD 9000047).", "No moments survive from a start with parallel spins.", "The band gap is direct, at Γ.", "In r²SCAN+rVV10, a gap as narrow as this crystal's is often half the real one, or less."]}, "run_times": {"relaxation_and_ground_state": ["The learned potential PET-MAD, first guess at the structure, which DFT may not use (4 atoms): 12 s on 4 vCPUs (AMD EPYC).", "r²SCAN+rVV10 single point, 5 runs (4 atoms): from 3 s (108 k-points, light settings) to 13 s (392 k-points) on 4 vCPUs (Intel Xeon), summing to 38 s.", "r²SCAN+rVV10 relaxation (4 atoms, 196 k-points, 6 steps): 8 s on 4 vCPUs (AMD EPYC).", "r²SCAN+rVV10 single point with band energies, 4 runs (4 atoms, 256 k-points): from 4 s (bands at 15 k-points) to 9 s (bands at 150 k-points) on 4 vCPUs (AMD EPYC 9R45), summing to 22 s.", "r²SCAN+rVV10+SOC single point with band energies, 2 runs (4 atoms, 108 k-points): 9 s (bands at 6 k-points) and 38 s (with a search for the band edges over many further k-points) on 4 vCPUs.", "Together these used 8.5 vCPU-minutes."]}}